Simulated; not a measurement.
{"formula": "SrZnSi", "space_group": "P6_3/mmc", "property": "surface energy and work function", "of": {"face": "(1 0 -1 1)", "terminations": ["Sr, with Zn at 0.29 Å beneath it as cut", "Zn, with Si at 1.14 Å beneath it as cut"]}, "method": {"name": "r²SCAN on a slab", "program": "dft", "known_error": "In our r²SCAN tests, work functions were 0.2 eV too low on average and up to 0.7 (37 faces of 16 crystals), and five elements' mean surface energies within 21% of measurement; compounds' are untested."}, "notes": ["Those differ slightly, which adds to the error of any difference between the runs, and can by itself fail a check.", "The surface stress is rough: in our test on one face of a metal, it went from 0.8 to 1.9 N/m with the mesh and the thickness.", "The cut breaks 16.8 Sr–Zn (3.35 Å), 12.0 Sr–Si (3.35 Å) and 4.8 Zn–Si (2.47 Å) bonds per nm², for the two new faces together.", "The slab's two sides differ, so its energy and stress are their means, and any pair of numbers is in the order of the terminations.", "The slab is bare and stoichiometric. A learned potential (PET-OMat) chose its cut and starting positions, from which r²SCAN relaxed it, with its middle held. A reconstruction may have been missed, and no other thickness was tried."], "caution": "The crystal's structure or ground state is in some doubt; see the notes after the results.", "values": {"mean_surface_energy_J_per_m2": 1.03, "work_function_eV": [2.48, 3.66], "mean_tensile_surface_stress_averaged_over_directions_N_per_m": 0.2, "outer_atoms_move_out_from_slab_middle_A": [{"Sr": -0.19}, {"Zn": -0.29}]}, "structure": {"cell": {"a": 4.274, "c": 9.037}, "sites": [["Sr", "2a", 0, 0, 0], ["Zn", "2c", "1/3", "2/3", 0.25], ["Si", "2d", "1/3", "2/3", 0.75]], "relaxed_in": "r²SCAN", "starting_structure": "a calculated one from the Materials Project", "slab": {"atoms": 30, "thickness_A": 17.1, "surface_cell": {"a": 4.27, "b": 10.0, "gamma": 77.7}}}, "ground_state": {"method": "r²SCAN", "program": "dft", "energy_above_hull_meV_per_atom": 0, "magnetic_order": "none"}, "notes_on_the_results": {"notes": ["Another cut of this face gives 1.01 J/m².", "The remaining notes are on the crystal's structure and ground state.", "Learned potentials relaxed some other structures of this formula and put them higher, and DFT didn't calculate them, so one may still be lower."]}, "run_times": {"this_property": ["The learned potential PET-OMat, first guess at the structure, which DFT may not use (6 atoms): 8 s on 4 vCPUs (Intel Xeon).", "The learned potential PET-OMat, screening and relaxations of candidate slabs, 3 runs (at most 112 atoms): from 33 s (1 face) to 3.8 min (13 faces) on 16 vCPUs (Intel Xeon), summing to 4.9 min.", "r²SCAN relaxation in a fixed cell, 4 runs (cell with vacuum): from 27 s (24 atoms, 45 k-points, 4 steps) to 1.8 min (60 atoms, 18 k-points, 5 steps) on 16 vCPUs (AMD EPYC), summing to 5.1 min.", "r²SCAN single point, 5 runs: from 25 s (12 atoms, 832 k-points) to 2.3 min (30 atoms, 78 k-points, cell with vacuum) on 16 vCPUs (AMD EPYC), summing to 5.6 min.", "r²SCAN single point, 2 runs (6 atoms): 67 s (1,495 k-points) and 69 s (1,482 k-points) on 4 vCPUs (AMD EPYC).", "r²SCAN single point (24 atoms, 104 k-points, cell with vacuum): 47 s on 16 vCPUs (AMD EPYC).", "Together these used 4.5 vCPU-hours.", "These runs were for 4 cuts of its faces together."]}}